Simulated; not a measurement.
{"formula": "FeTiTe2", "space_group": "Pmna", "property": "Bader charges", "method": {"name": "r²SCAN+rVV10, with Bader's analysis of the density", "program": "our DFT code", "known_error": "In our tests on over 100 crystals, our DFT code's and VASP's mean charges of an element differed by 0.01 e in the median, and by about 0.3 e at most, in perchlorates, where our DFT code's match a calculation with all the electrons."}, "notes": ["A Bader charge is not an oxidation state: in a salt it's usually smaller, and in an alloy it also counts how the atoms share the space.", "Our own script averages the atoms' charges, and gives any maximum of the density on a bond between two like atoms of a non-metal or metalloid to those atoms.", "Electrons between the atoms, as in an electride, count as an atom's unless the density has a maximum there.", "The values leave out spin–orbit coupling.", "The remaining notes are on the crystal's structure and ground state.", "r²SCAN+rVV10 can give a metal moments that are too large, or that the real one lacks, and can choose the wrong order.", "r²SCAN puts the magnetic metals Cr, Fe and Co too low in energy beside many of their compounds, so this crystal's energy above the hull may be too high."], "caution": "The crystal's structure or ground state is in some doubt; see the notes after the results.", "structure": {"cell": {"a": 8.177, "b": 7.254, "c": 6.506}, "sites": [["Fe", "4h", 0, 0.1238, 0.1255], ["Ti", "4e", 0.2854, 0, 0], ["Te", "4g", 0.25, 0.3147, 0.25], ["Te", "4h", 0, 0.2152, 0.7355]], "relaxed_in": "r²SCAN+rVV10", "starting_structure": "a calculated one from the Alexandria database"}, "values": {"mean_charges_e": {"Fe": 0.15, "Ti": 1.32, "Te": -0.74}, "mean_basin_volumes_Å3": {"Fe": 13.3, "Ti": 11.5, "Te": 35.9}}, "ground_state": {"method": "r²SCAN+rVV10", "program": "our DFT code", "energy_above_hull_meV_per_atom": 104, "magnetic_order": "antiferromagnetic", "kind_of_order_is_decided_in_this_method": false}, "notes_on_the_results": {"notes": ["The remaining notes are on the crystal's structure and ground state.", "The magnetic order is undecided, since the lowest states are too close to rank with confidence."]}, "run_times": {"this_property": ["Our DFT code, r²SCAN+rVV10 single point with Bader charges (32 atoms, 120 k-points, spin-polarised): 4.3 min on 16 vCPUs (Intel Xeon)."]}}